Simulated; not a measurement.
{"formula": "PtAu(SO4)2", "space_group": "C2/m", "property": "relaxed structure and formation energy", "method": {"name": "r²SCAN", "program": "dft", "known_error": "On oxides and halides in our tests, it missed measured formation enthalpies by 0.07 eV per atom and volumes by 1% on average. Its competing phases and elements may have used any of our builds. Put on one zero, their energies agreed within 0.13 meV per atom in nine of ten, but about one magnetic run in fifty ended in another state."}, "notes": ["DFT took every step of the relaxation. No distortion of lower symmetry was looked for, except any that an order of spins or orbitals brings, so the crystal may be unstable against one.", "The values with spin–orbit coupling rest on a further run, with no atom moved and the spins started along c. All the others leave it out.", "The hull is built from a list of measured and predicted phases of these elements, in the same method. Most of those were relaxed by a learned potential and then loosely by DFT, which in a few left the potential's cell as it was.", "In our tests the cohesive energies of 22 transition metals missed by 0.4 eV per atom on average, and a compound carries its elements' errors in proportion.", "A label such as O1 counts that element's sites, in the structure's order.", "The formation energy is relative to fcc Pt, fcc Au, orthorhombic S₈ and O₂ molecules.", "Our list of phases has no other structure of this formula, so none was compared.", "Its gap is called direct or indirect in the zone of the magnetic cell, which is twice as large as the crystal's primitive cell and folds its bands.", "With spin–orbit coupling a gap in r²SCAN is usually too narrow, so it needn't be nearer the real one than the gap without.", "The magnetic orders were compared without spin–orbit coupling, which is strong on Pt, and can change which is lowest.", "r²SCAN can choose the wrong magnetic order, or give one to a crystal that really has none."], "caution": "Some of these results are doubtful; see the notes after them.", "values": {"formation_energy_eV_per_atom": -0.871, "energy_above_hull_meV_per_atom": 83, "cohesive_energy_eV_per_atom": 4.02, "band_gap_eV": 0.71, "gap_is_direct": false, "least_direct_gap_eV": 0.93, "density_g_per_cm3": 5.47, "volume_Å3_per_atom": 14.77, "magnetic_order": "antiferromagnetic", "kind_of_order_is_decided_in_this_method": true, "net_moment_μB_per_formula_unit": 0.0, "formation_energy_with_spin_orbit_eV_per_atom": -0.87, "band_gap_with_spin_orbit_eV": 0.59, "dimensions_of_bonding": 3, "is_polar": false, "nearest_neighbours_Å": {"S–O": 1.45, "Pt–O": 2.02, "Au–O": 2.04}, "neighbours": {"Pt": "6 O (4 at 2.02 and 2 at 2.37 Å)", "Au": "2 O at 2.04 Å (180° apart)", "S": "4 O (1 at 1.45, 1 at 1.47 and 2 at 1.51 Å)", "O1": "1 S at 1.47 Å and 1 Au at 2.04 Å (S–O–Au 135°)", "O2": "1 S at 1.45 Å and 1 Pt at 2.37 Å (S–O–Pt 149°)", "O3": "1 S at 1.51 Å and 1 Pt at 2.02 Å (S–O–Pt 129°)"}, "lowest_mixture_of_other_formulas": [{"formula": "AuSO4", "space_group": "Pbca", "share_of_atoms": 0.5, "formation_energy_eV_per_atom": -0.924, "structure_is_from": "the Materials Project"}, {"formula": "PtSO4", "space_group": "P4_2/m", "share_of_atoms": 0.5, "formation_energy_eV_per_atom": -0.985, "structure_is_from": "OQMD"}], "energy_above_that_mixture_meV_per_atom": 83}, "structure": {"cell": {"a": 8.718, "b": 5.131, "c": 8.217, "beta": 105.29}, "sites": [["Pt", "2a", 0, 0, 0], ["Au", "2c", 0, 0, 0.5], ["S", "4i", 0.3305, 0, 0.7973], ["O", "4i", 0.2368, 0, 0.6201], ["O", "4i", 0.2453, 0, 0.9262], ["O", "8j", 0.0625, 0.2645, 0.1878]], "relaxed_in": "r²SCAN", "before_relaxation": {"source": "a calculated one from the Alexandria database", "space_group": "C2/m", "cell": {"a": 8.871, "b": 5.189, "c": 8.247, "beta": 104.81}, "sites": [["Pt", "2a", 0, 0, 0], ["Au", "2c", 0, 0, 0.5], ["S", "4i", 0.3276, 0, 0.7982], ["O", "4i", 0.2349, 0, 0.6212], ["O", "4i", 0.2441, 0, 0.9288], ["O", "8j", 0.067, 0.2646, 0.1893]]}}, "notes_on_the_results": {"notes": ["Through its 6 O, Pt shares corners with 6 S. Through its 4 O, S shares corners with 3 Pt. That count leaves out Au.", "Started from a learned potential's guess instead, DFT relaxes the crystal into another form, which isn't clearly lower.", "Without a U, the gap in r²SCAN of a compound with moments on an open d shell can be several times too narrow."]}, "run_times": {"relaxation_and_ground_state": ["The learned potential PET-MAD, first guess at the structure, which DFT may not use (12 atoms): 13 s on 4 vCPUs (Intel Xeon).", "r²SCAN single point, 7 runs (12 atoms): from 9 s (108 k-points, light settings) to 17 s (64 k-points, spin-polarised) on 4 vCPUs (AMD EPYC), summing to 98 s.", "r²SCAN single point, 20 runs (spin-polarised): from 6 s (12 atoms, 160 k-points, light settings) to 29 s (48 atoms, 48 k-points, light settings) on 16 vCPUs (AMD EPYC), summing to 3.9 min.", "r²SCAN relaxation, 7 runs (spin-polarised): from 10 s (12 atoms, 63 k-points, 7 steps) to 6.0 min (48 atoms, 144 k-points, 10 steps) on 16 vCPUs (AMD EPYC), summing to 11 min.", "r²SCAN single point with band energies, 4 runs (24 atoms, spin-polarised): from 8 s (36 k-points, bands at 14 k-points) to 38 s (120 k-points, bands at 139 k-points) on 16 vCPUs (AMD EPYC), summing to 84 s.", "r²SCAN+SOC single point with band energies, 2 runs (24 atoms, 36 k-points): 37 s (with a search for the band edges over many further k-points) and 39 s (bands at 14 k-points) on 16 vCPUs (AMD EPYC).", "Together these used 4.8 vCPU-hours."]}}